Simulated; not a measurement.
{"formula": "CdNi2AsO6", "space_group": "P1", "property": "magnetic ground state among collinear orders", "method": {"name": "r²SCAN+U (U = 2.4 eV on Ni)", "program": "dft", "known_error": "On oxides and halides with a U in our tests, it told rightly whether a magnet has a net moment or is an antiferromagnet in 158 of 184, missed measured ordered moments by 0.3 μB on average, and gave an order to 10 of 11 that really have none. Its competing phases and elements may have used any of our builds. Put on one zero, their energies agreed within 0.13 meV per atom in nine of ten, but about one magnetic run in fifty ended in another state."}, "notes": ["The moments are spins alone, and a site's is that within a sphere whose radius is about 0.4 of its atom's shortest bond.", "A label such as Ni1 counts that element's sites, in the structure's order.", "In our tests on oxides of divalent Mn or Ni, the gap in r²SCAN with a U was mostly too narrow, by up to 1.8 eV."], "caution": "Some of these results are doubtful; see the notes after them.", "structure": {"cell": {"a": 4.978, "b": 5.039, "c": 5.472, "alpha": 63.04, "beta": 89.95, "gamma": 61.6}, "sites": [["Cd", "1a", 0, 0, 0], ["Ni", "1a", 0.2782, 0.4518, 0.8308], ["Ni", "1a", 0.7886, 0.4223, 0.3792], ["As", "1a", 0.4754, 0.0483, 0.4279], ["O", "1a", 0.0909, 0.4762, 0.1796], ["O", "1a", 0.2283, 0.9282, 0.6293], ["O", "1a", 0.4342, 0.9362, 0.1605], ["O", "1a", 0.564, 0.2348, 0.6194], ["O", "1a", 0.6561, 0.2718, 0.1758], ["O", "1a", 0.8481, 0.6041, 0.6115]], "relaxed_in": "r²SCAN+U (U = 2.4 eV on Ni)", "starting_structure": "a calculated one from the Alexandria database"}, "values": {"magnetic_order": "antiferromagnetic", "kind_of_order_is_decided_in_this_method": true, "net_moment_μB_per_formula_unit": 0.0, "site_moments_μB": {"Ni1": [1.65, -1.65], "Ni2": [1.1, -1.1], "O3": [0.06, -0.06], "O5": [0.05, -0.05]}, "list_of_orders": [{"order": "the ground state's order (spins opposed in none of the Ni1–Ni2 pairs at 3.55 Å, none at 3.58 Å, all at 3.68 Å, none at 3.85 Å, none at 3.87 Å and all at 3.96 Å)", "energy_meV_per_magnetic_atom": -13.8}, {"order": "spins opposed in all of the Ni1–Ni2 pairs at 3.55 Å, all at 3.58 Å, none at 3.68 Å, none at 3.85 Å, none at 3.87 Å and all at 3.96 Å", "energy_meV_per_magnetic_atom": -7.5}, {"order": "spins opposed in none of the Ni1–Ni2 pairs at 3.55 Å, all at 3.58 Å, none at 3.68 Å, none at 3.85 Å, all at 3.87 Å and all at 3.96 Å", "energy_meV_per_magnetic_atom": -5.8}, {"order": "spins opposed in all of the Ni1–Ni2 pairs at 3.55 Å, none at 3.58 Å, all at 3.68 Å, none at 3.85 Å, all at 3.87 Å and all at 3.96 Å", "energy_meV_per_magnetic_atom": -4.0}, {"order": "parallel spins", "energy_meV_per_magnetic_atom": 0}, {"order": "spins opposed in none of the Ni1–Ni2 pairs at 3.55 Å, none at 3.58 Å, none at 3.68 Å, all at 3.85 Å, all at 3.87 Å and all at 3.96 Å", "energy_meV_per_magnetic_atom": 9.3}]}, "ground_state": {"method": "r²SCAN+U", "program": "dft", "energy_above_hull_meV_per_atom": 73}, "notes_on_the_results": {"notes": ["By their coarse meshes of k-points, the list's energies can be several meV off.", "Spins are parallel out to 3.57 Å, and opposed in all of the Ni1–Ni2 pairs at 3.70 Å and in none at 3.84 Å. The spins form alternating (010) layers, 3.8 Å apart. The pairs that O bridges at over 140° are Ni–O–Ni at 3.84 Å (143°) and 3.86 Å (144°), all parallel; and Ni–O–Ni at 3.97 Å (147°), all opposed.", "This is the lowest state found from 17 collinear starts. The list's distances and energies, per Ni, are from rougher runs with fewer k-points, on the structure relaxed from parallel spins. With the two compared states relaxed and with the full k-points, this state lies 14.6 meV per Ni below parallel spins. The list leaves out further states, from +3.7 up.", "The electrons with a U may settle in several states, and this is the lowest that a search found in this cell."]}}